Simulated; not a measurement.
{"step": "SiF3I* → SiF2I* + F*", "face": "NiSi₂(111)", "about": "Part of a network of reactions for the thermal atomic layer deposition of NiSi2 on itself. The slab was cut from the crystal at rev-vdW-DF2's lattice (a = 5.437 Å), and is 10.9 Å thick, with its lowest 50% of atoms held and Si outermost. In rev-vdW-DF2 it had the lowest surface energy of 18 endings of 9 low-index faces that aren't polar, each in its smallest cell, at chemical potentials midway between those of the film's equilibria with its two neighbouring solids. In rev-vdW-DF2's tests of this slab with Cl, CO and an adatom, a finer k-mesh than the energies' moved an energy of adsorption by up to 0.02 eV (2.5%), a wider cell (where the site was the same) by 0.009 eV (1.1%), and more held layers by 0.01 eV (1.2%), where the percentages are of those energies' mean size.", "method": "Plane-wave PAW DFT in our DFT code. rev-vdW-DF2 made the structures and vibrations, from starts that learned potentials proposed, and r²SCAN+rVV10, optB88-vdW and RPBE are single points on those structures. optB88-vdW is close kin to rev-vdW-DF2, so their agreement shows little, and RPBE has no dispersion, so it binds large fragments too weakly. A star marks what is adsorbed. Each fragment is alone in its cell on a clean face, where a film that grows is crowded and rough. Energies are electronic, with no zero-point energy unless they say so. The slab is Ni36Si72, with its lowest 54 atoms held, in a cell of 1.15 nm² by 30 Å, with a dipole correction. Its k-mesh is 2×2 shifted for structures and 3×3 shifted for energies, which are extrapolated from a Gaussian smearing of 0.2 eV. Each energy had a search for lower electronic states. rev-vdW-DF2's also tested for a magnet, and the other methods have spin only where it found one. Wavenumbers are with the slab held still, so by the reduced mass the stretch of a bond to one of its atoms is too low, by up to about half where that atom is much the lighter. Reactants and products are each at their lowest found, and apart, from runs that aren't among those timed here. For a metal complex that any cycle doses, a whole silane, H2, O2, O3 and N2O, that is only among the forms in which it lands from the gas. Free molecules and solids were relaxed in rev-vdW-DF2 too, in cells and meshes of their own, and each method has one cutoff for them and the slab. Atoms count as bonded within 1.22 times the sum of their covalent radii plus 0.1 Å, and hollows of different stacking aren't told apart.", "search": "The learned potential PET-MAD began 36 scans and 80 guesses with the bonds half made, and refined the lowest. Another learned potential climbed from 32 copies of the lowest tops. DFT tried 2 of the lowest paths, and a lower one may exist. Moves between sites and conformers are taken to be faster than the step. One calculator jumped between all these structures, which is the likely cause of any warning on its trajectory's energy.", "known_errors": ["Against 15 barriers of small molecules on Ru, Rh, Ir and NiAl, derived from measurements (three are those of functionals that match molecular beams, one of them RPBE), the mean absolute error was 0.41 eV (46% of the mean size) in rev-vdW-DF2, 0.50 (55%) in r²SCAN+rVV10, 0.35 (39%) in optB88-vdW and 0.16 (18%) in RPBE. On average rev-vdW-DF2 put the 7 from the gas 0.56 eV (77%) too low, the 5 splittings on the surface 0.29 eV (31%) too low and the 3 recombinations 0.28 eV (22%) too high. In rev-vdW-DF2, 29 differences between them of over 0.2 eV (0.87 on average) were 58% off, and 86% had the right sign. So rev-vdW-DF2 missed our pass mark (0.2 eV and 25%, with differences under 50% off and 85% right in sign). RPBE met it. Trends between faces are barely tested. No measured case had a halogen, a precursor or a large ligand, or was on Mo or a silicide.", "A random 162 steps were searched again on PET-MAD alone, about three times as hard and from another seed. In rev-vdW-DF2 its top was over 0.1 eV lower (about 14% of a typical barrier) in 24, and that much higher in 11. Only 10 of the lower ones were converged saddles that lead to the products, and those were at most 0.5 eV lower.", "As a test of the program alone, VASP made r²SCAN+rVV10 single points on the same structures for 1099 steps of smaller fragments without spin. Its barriers differed from our DFT code's by a mean 0.004 eV (0.6% of their mean size), and by at most 0.03."], "outcome": "On the lowest proposed path DFT couldn't converge this step's saddle, so the barrier is only an estimate, which may be too high or too low. The top is no stationary point: DFT relaxed it with its reacting coordinates held where PET-MAD's path was highest, and with springs on any other bond within the adsorbate that was about to part. Its distances from the slab were held too, as a first relaxation slid away from that point or was otherwise unsound. ", "reaction_energy_eV": {"rev-vdW-DF2": -0.71, "r²SCAN+rVV10": -0.8, "optB88-vdW": -0.72, "RPBE": -0.57, "range": "0.23 eV, 33% of their mean size (0.09 eV without RPBE)", "signs": "agree"}, "in_rev-vdW-DF2": {"apart": {"SiF3I*": "no bond to the slab", "F*": "F to 1 Si", "SiF2I*": "Si to 1 Si"}, "at_the_top": {"bonds_to_the_slab_Å": {"Si2–Si(s)": [2.55]}, "own_bonds_Å": {"F1–Si2": 1.61, "Si2–F3": 1.66, "Si2–F4": 1.62, "Si2–I5": 2.55}, "bader_charge_e": -0.32, "bader_charges_e": {"F1": -0.84, "Si2": 2.66, "F3": -0.87, "F4": -0.86, "I5": -0.4}, "work_function_eV": {"clean": 4.74, "with_it": 5.6}, "largest_move_of_a_slab_atom_Å": 0.1, "wavenumbers_cm-1": "9 18 33 54 90 94 124 179 203 259 360 415 665 805 831", "structure_Å": "F1 0.00 0.00 4.15; Si2 -0.17 -0.35 2.58; F3 -0.08 1.23 2.08; F4 1.18 -1.23 2.40; I5 -2.35 -1.60 2.98; Si(s) -0.51 -0.78 0.10"}}, "notes": ["SiF3I* is taken as it lands from the gas, with no full bond from its Si to the slab. A form with one may be much lower, and may be the one in which it lands on another face.", "In RPBE the reactant lies above the free molecule at this structure, so that method's rates here mean little."], "run_times": ["a search for a fragment's poses with the learned potential PET-MAD (113 atoms): 690 s on 16 vCPUs (AMD EPYC).", "a search for a step's saddles with the learned potential PET-MAD (113 atoms): 5,482 s on 16 vCPUs (Intel Xeon).", "rev-vdW-DF2 search for a saddle and its ends in our DFT code, with the learned potential PET-MAD choosing the steps (113 atoms): 6,495 s on 16 vCPUs (Intel Xeon).", "rev-vdW-DF2 relaxation of a slab in our DFT code (108 atoms): 33 s on 16 vCPUs (AMD EPYC).", "rev-vdW-DF2 single point on a slab in our DFT code, with a search for lower electronic states, 3 runs (108 to 113 atoms): 26 to 335 s each on 16 vCPUs (AMD EPYC).", "r²SCAN+rVV10 single point on a slab in our DFT code, with a search for lower electronic states, 2 runs (108 to 113 atoms): 154 to 312 s each on 16 vCPUs (AMD EPYC, Intel Xeon).", "optB88-vdW single point on a slab in our DFT code, with a search for lower electronic states, 2 runs (108 to 113 atoms): 47 to 67 s each on 16 vCPUs (AMD EPYC).", "RPBE single point on a slab in our DFT code, with a search for lower electronic states, 2 runs (108 to 113 atoms): 34 to 75 s each on 16 vCPUs (AMD EPYC).", "searches for saddles and their ends with a learned potential, and not DFT (113 atoms): 28 s on one shared H100.", "rev-vdW-DF2 relaxation of a held top in our DFT code, with the learned potential PET-MAD choosing the steps (113 atoms): 83 s on 16 vCPUs (AMD EPYC).", "rev-vdW-DF2 force constants of an adsorbate by finite differences in our DFT code (113 atoms): 436 s on 16 vCPUs (AMD EPYC)."]}